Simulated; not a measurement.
{"formula": "Sr2Pd3Ga5", "space_group": "Ibam", "property": "Bader charges", "method": {"name": "r²SCAN, with Bader's analysis of the density", "program": "our DFT code", "known_error": "In our tests on over 100 crystals, our DFT code's and VASP's mean charges of an element differed by 0.01 e in the median, and by about 0.3 e at most, in perchlorates, where our DFT code's match a calculation with all the electrons."}, "notes": ["Sites are numbered by element in the order of the structure's list, and are given only where an element's atoms differ by 0.05 e or more.", "A Bader charge is not an oxidation state: in a salt it's usually smaller, and in an alloy it also counts how the atoms share the space.", "Our own script averages the atoms' charges, and gives any maximum of the density on a bond between two like atoms of a non-metal or metalloid to those atoms.", "Electrons between the atoms, as in an electride, count as an atom's unless the density has a maximum there."], "values": {"mean_charges_e": {"Sr": 1.38, "Pd": -0.89, "Ga": -0.02}, "charges_of_unlike_sites_e": {"Pd1": -0.72, "Pd2": -0.98, "Ga1": 0.2, "Ga2": -0.05, "Ga3": -0.08}, "mean_basin_volumes_Å3": {"Sr": 18.4, "Pd": 23.0, "Ga": 18.7}}, "structure": {"cell": {"a": 10.4, "b": 12.789, "c": 5.985}, "sites": [["Sr", "8j", 0.2303, 0.3663, 0], ["Pd", "4a", 0, 0, 0.25], ["Pd", "8j", 0.0994, 0.6392, 0], ["Ga", "4b", 0.5, 0, 0.25], ["Ga", "8g", 0, 0.2162, 0.25], ["Ga", "8j", 0.1558, 0.103, 0]], "relaxed_in": "r²SCAN", "starting_structure": "a calculated one from the Alexandria database"}, "ground_state": {"method": "r²SCAN", "program": "our DFT code", "energy_above_hull_meV_per_atom": 11, "magnetic_order": "none"}, "run_times": {"this_property": ["Our DFT code, r²SCAN single point with Bader charges (20 atoms, 288 k-points): 27 s on 16 vCPUs (AMD EPYC)."]}}